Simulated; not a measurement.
{"material": "amorphous Sb₂₈Ga₁₀Te₆₂", "family": "selector and phase-change alloys", "design": {"base": "Te", "second": "Sb", "second_percent": 28, "third": "Ga", "third_percent": 10, "fourth": null, "fourth_percent": 0}, "nominal_atomic_percent": {"Ga": 10.0, "Sb": 28.0, "Te": 62.0}, "method": "One cell of this glass, which learned potentials quenched from the melt and DFT then relaxed. One cell's values scatter about the glass's. The melts were cooled under a load, which was chosen to bring six trial glasses near their measured densities. So fast a quench leaves more disorder than a real glass has, and the composition may really crystallise or unmix. VASP then calculated the cells in r²SCAN+rVV10 at one k-point, without spin. A cell counts as relaxed if no force is over 0.15 eV/Å. A learned potential proposes how the ions follow a strain or a field, and directions in which it slides are pinned. That can leave one cell's modulus a fifth too high. The moduli are Voigt's averages, an upper bound. Neighbours are counted within 0.4 Å of the sum of their covalent radii but not across four-membered rings, and their means are over the atoms. The mean bond length averages each kind of bond's median. The formation energy is from the elements' crystals and molecules, whose runs had their own cutoff and k-meshes, with no correction. The electrons' responses are plain r²SCAN's. The spectrum is of independent electrons on a finer mesh, with the empty bands raised by HSE06's shift. Tauc's line is fitted where α is 100,000 to 400,000 per cm. The index is at 1550 nm, from that spectrum alone. The index leaves out the defects' absorption, below the Tauc gap or under 0.25 eV in r²SCAN. A nearly gapless cell's index can be a fifth from the others'.", "check_against_measurements": {"summary": "Against measurements on chalcogenide films and glasses, this method's mean error, and its root-mean-square error in a change, were: density 3% low and 4% (32 cases, and 1 with no value); Young's modulus 14% low and 20% (32 cases); index 7% high and 11% (18 cases); dielectric constant κ 4% high and 24% (8 cases, and 2 with no value); Tauc gap 22% low and 29% (27 cases). Over amorphous materials of all sorts, they were 1% high and 2% for 50 bond lengths, and 1% high and 13% for 53 coordination numbers. Between like materials the Tauc gap did no better than predicting no change. There were too few cases to judge dielectric constant κ. No formation energy or thermal conductivity was compared.", "properties": {"density": {"bar": "met", "least_change_taken_as_resolved": "10%"}, "Young's modulus": {"bar": "missed, with an error in a change of 20%, against a bar of 13% and 44% for predicting no change", "least_change_taken_as_resolved": "22%"}, "refractive index": {"bar": "missed, with an error in a change of 11%, against a bar of 3.5% and 22% for predicting no change", "least_change_taken_as_resolved": "13%"}, "mean bond length": {"bar": "missed, with an error in a change of 2.7% among films, against a bar of 2% and 22% for predicting no change", "least_change_taken_as_resolved": "4%"}, "mean coordination number": {"bar": "missed, with an error in a change of 13% (15% among films), against a bar of 10% and 69% for predicting no change", "least_change_taken_as_resolved": "17%"}}, "failed": {"Tauc gap, between like materials": "an error in a change of 29%, against a bar of 9% and 24% for predicting no change"}}, "atoms_in_the_cell": {"Ga": 10, "Sb": 28, "Te": 62}, "density_g_per_cm3": 5.75, "youngs_modulus_gpa": 22.682, "mean_coordination": 2.86, "mean_bond_length_angstrom": 2.842, "formation_energy_ev_per_atom": -0.072, "static_dielectric_constant": 47.567, "refractive_index": 4.586, "tauc_gap_ev": 0.773, "bulk_modulus_gpa": 18.318, "shear_modulus_gpa": 8.767, "electronic_dielectric_constant": 18.162, "hse06_gap_between_levels_at_gamma_ev": 0.99, "failures": [], "structure_from_the_learned_potential": {"cubic_cell_side_angstrom": 14.96, "positions_angstrom": {"Ga": [[6.106, 5.574, 7.905], [4.29, 8.102, 5.566], [10.534, 1.041, 1.902], [8.792, 14.472, 9.573], [12.292, 10.178, 14.879], [3.125, 7.612, 1.923], [0.667, 4.571, 0.541], [7.739, 6.141, 12.793], [11.965, 1.546, 7.631], [9.587, 9.714, 12.529]], "Sb": [[13.613, 7.309, 8.863], [0.882, 9.886, 5.075], [2.478, 13.991, 0.298], [10.258, 5.076, 7.33], [14.526, 12.612, 11.986], [8.535, 0.562, 13.904], [5.69, 9.74, 12.564], [2.8, 11.176, 9.45], [12.954, 12.481, 3.101], [8.292, 9.191, 0.984], [13.956, 1.227, 1.113], [2.074, 14.656, 4.481], [7.771, 3.268, 14.821], [11.706, 8.192, 3.1], [4.49, 11.673, 3.062], [14.819, 14.02, 8.377], [2.442, 6.263, 6.088], [6.602, 2.404, 10.563], [2.962, 14.956, 10.95], [11.587, 10.342, 10.901], [5.378, 4.616, 2.724], [14.92, 3.308, 8.837], [13.257, 5.137, 12.372], [8.734, 14.243, 6.069], [2.178, 7.334, 13.249], [7.262, 1.25, 3.484], [8.426, 8.67, 5.942], [11.989, 10.61, 6.774]], "Te": [[10.288, 2.585, 5.986], [14.258, 12.415, 5.788], [14.088, 13.311, 14.956], [10.596, 8.167, 14.559], [0.19, 0.511, 10.958], [6.914, 0.388, 7.957], [3.277, 5.304, 0.526], [5.391, 1.904, 1.522], [9.173, 3.22, 2.534], [12.38, 2.668, 9.985], [9.826, 4.721, 13.341], [14.41, 6.729, 14.516], [8.585, 14.23, 1.97], [12.401, 0.387, 3.637], [2.892, 4.031, 3.876], [7.752, 8.277, 11.172], [5.095, 13.127, 0.475], [2.934, 12.259, 12.106], [11.472, 6.751, 10.88], [12.035, 5.47, 2.176], [10.609, 11.438, 4.425], [13.728, 9.792, 12.723], [10.122, 8.499, 8.142], [8.732, 5.898, 5.06], [13.091, 8.279, 5.557], [3.823, 5.372, 9.161], [3.348, 1.505, 13.482], [13.857, 9.591, 1.934], [2.027, 1.263, 2.074], [5.406, 7.811, 3.23], [5.883, 0.314, 12.551], [11.832, 13.163, 11.357], [1.164, 7.252, 3.652], [0.452, 2.628, 13.756], [13.783, 5.149, 7.024], [1.449, 12.469, 2.746], [11.521, 1.651, 14.526], [3.724, 2.483, 6.033], [14.294, 3.942, 2.766], [9.421, 1.456, 11.233], [7.472, 11.717, 6.602], [11.359, 12.612, 0.181], [8.511, 11.836, 9.756], [14.436, 1.482, 6.618], [14.884, 11.109, 9.433], [10.94, 13.998, 7.944], [3.548, 8.565, 10.926], [8.16, 11.351, 14.077], [2.623, 9.436, 0.104], [6.545, 7.248, 14.895], [5.789, 4.372, 12.526], [2.632, 13.936, 7.983], [1.31, 8.482, 7.613], [3.582, 10.641, 5.783], [3.819, 2.573, 9.301], [6.086, 8.197, 7.54], [8.16, 4.868, 9.301], [5.85, 11.949, 10.733], [7.197, 11.197, 3.807], [4.812, 14.043, 4.554], [6.309, 4.082, 5.675], [0.444, 5.969, 10.687]]}}, "structure_relaxed_by_dft": {"cubic_cell_side_angstrom": 15.14, "positions_angstrom": {"Ga": [[6.189, 5.553, 7.946], [4.419, 8.176, 5.589], [10.61, 1.07, 1.863], [8.814, 14.553, 9.599], [12.336, 10.306, 0.095], [3.297, 7.95, 1.848], [0.469, 4.82, 0.491], [7.867, 6.198, 12.864], [12.074, 1.426, 7.721], [9.67, 9.758, 12.808]], "Sb": [[14.1, 7.274, 9.123], [1.134, 10.199, 5.144], [2.555, 14.331, 0.144], [10.566, 5.012, 7.607], [14.596, 12.732, 12.181], [8.61, 0.678, 14.069], [5.751, 9.771, 12.745], [2.636, 11.021, 9.641], [12.849, 12.702, 3.221], [8.253, 9.273, 1.035], [14.136, 1.339, 1.081], [1.925, 14.522, 4.38], [7.842, 3.407, 14.988], [11.947, 8.138, 3.488], [4.688, 11.914, 3.025], [14.864, 14.06, 8.506], [2.524, 6.321, 5.915], [6.788, 2.405, 10.606], [2.923, 14.915, 11.024], [11.642, 10.432, 11.145], [5.869, 4.924, 2.951], [15.02, 3.239, 8.985], [13.196, 5.158, 12.548], [8.89, 14.263, 6.084], [1.826, 7.991, 13.504], [7.228, 1.239, 3.392], [8.527, 8.683, 5.999], [12.412, 10.769, 7.001]], "Te": [[10.505, 2.648, 6.094], [14.459, 12.736, 5.834], [14.28, 13.627, 0.071], [10.629, 8.293, 14.896], [0.173, 0.415, 11.18], [7.079, 0.408, 7.905], [2.955, 5.877, 0.128], [5.433, 2.219, 1.495], [9.206, 3.236, 2.523], [12.391, 2.721, 9.984], [9.945, 4.725, 13.343], [13.986, 6.682, 14.786], [8.546, 14.535, 1.678], [12.345, 0.383, 3.706], [3.163, 4.535, 3.426], [7.89, 8.378, 11.32], [5.14, 13.448, 0.466], [2.84, 12.329, 12.302], [11.667, 6.937, 10.96], [12.279, 5.314, 3.051], [10.784, 11.475, 4.767], [13.732, 9.933, 13.026], [10.308, 8.8, 8.111], [9.049, 5.915, 5.314], [13.558, 8.43, 5.788], [3.793, 5.262, 8.975], [3.45, 1.496, 13.558], [13.875, 9.639, 2.085], [1.996, 1.184, 2.176], [5.591, 8.003, 3.227], [5.979, 0.279, 12.727], [11.889, 13.307, 11.661], [1.353, 7.665, 3.613], [0.465, 2.707, 14.036], [14.063, 5.204, 7.171], [1.601, 12.274, 2.713], [11.639, 1.7, 14.712], [3.781, 2.705, 5.853], [14.772, 4.097, 2.928], [9.444, 1.427, 11.211], [7.5, 11.832, 6.568], [11.604, 12.863, 0.355], [8.428, 11.916, 9.763], [14.602, 1.341, 6.78], [14.923, 11.123, 9.663], [11.034, 14.082, 8.067], [3.697, 8.324, 11.291], [8.19, 11.415, 14.276], [2.974, 9.917, 0.143], [6.649, 7.213, 15.015], [5.937, 4.365, 12.542], [2.515, 13.745, 8.166], [1.548, 8.532, 7.717], [3.878, 10.759, 5.793], [3.791, 2.514, 8.701], [6.189, 8.163, 7.611], [8.232, 4.876, 9.41], [5.823, 11.988, 10.859], [7.513, 11.718, 3.725], [4.781, 14.282, 4.575], [6.437, 4.0, 5.736], [0.468, 5.784, 11.018]]}}, "run_times": ["melt and quench on a learned NEP in LAMMPS, and an anneal on PET-MAD-S 1.6, 6 runs (100 atoms): 923 to 1,174 s each on 4 vCPUs (AMD EPYC).", "r²SCAN+rVV10 relaxation in VASP, 6 runs (100 atoms): 944 to 1,597 s each on 16 vCPUs (AMD EPYC, Intel Xeon).", "r²SCAN response to a field in VASP, with no result, 2 runs: 96 to 113 s each on 16 vCPUs (AMD EPYC).", "r²SCAN+rVV10 elastic constants in VASP, 6 runs (100 atoms): 1,356 to 1,793 s each on 16 vCPUs (AMD EPYC).", "HSE06 levels in VASP, 4 runs (100 atoms): 209 to 273 s each on 16 vCPUs (AMD EPYC, Intel Xeon).", "r²SCAN optical spectrum in VASP, 4 runs (100 atoms): 474 to 1,107 s each on 16 vCPUs (AMD EPYC, Intel Xeon).", "r²SCAN response to a field in VASP, 2 runs (100 atoms): 1,588 to 4,926 s each on 16 vCPUs (AMD EPYC, Intel Xeon).", "r²SCAN+rVV10 force constants in VASP, 2 runs (100 atoms): 636 to 738 s each on 16 vCPUs (AMD EPYC)."]}